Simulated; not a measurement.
{"formula": "V3Ru2Rh", "space_group": "P4/mmm", "property": "optical response and colour of a metal", "method": {"name": "r²SCAN", "program": "dft", "known_error": "In our tests on 21 metals, its reflectance near 633 nm missed the measured one by 4 percentage points in the median, but by 19 to 28 in copper, TiN and AuAl₂, and in an earlier test by 38 in VN."}, "notes": ["The spectrum is that of independent particles, without local fields or spin–orbit coupling. The free electrons' damping isn't calculated, but taken as 0.1 eV. The transitions between bands are smeared by 0.1 eV, and their lifetimes, which would smooth peaks and dips, are left out.", "A reflectance is a flat surface's at normal incidence, and the colour is that of its mirror reflection in daylight. They and ε are means over polarisations. The film is free-standing and has that mean ε, and the sunlight is AM1.5G. The sphere is far smaller than the wavelength, and a value for a range is a mean over photon energy. The dip is the lowest clear local minimum from 390 to 750 nm, and its place is only rough.", "These are the figures of the magnetic order that is given, and can change much with that order. The plasma energy and colour can be far off if the moments are false.", "The lowest plasmon is taken as the first energy at which ε₁ rises through zero with an ε₂ under 2, or under 5 if that zero is sharp. The strongest peak of energy loss can lie far higher. Over 8 eV ε₁ often grazes zero, so the plasmon can be many eV wide, and another zero could have counted. Its energy hasn't been tested against measurement.", "The remaining notes are on the crystal's structure and ground state.", "r²SCAN can give a metal moments that are too large, or that the real one lacks, and can choose the wrong order."], "structure": {"cell": {"a": 3.011, "c": 9.007}, "sites": [["V", "1a", 0, 0, 0], ["V", "2g", 0, 0, 0.3293], ["Ru", "2h", 0.5, 0.5, 0.1641], ["Rh", "1d", 0.5, 0.5, 0.5]], "relaxed_in": "r²SCAN", "starting_structure": "a calculated one from the Alexandria database"}, "values": {"unscreened_plasma_energy_of_free_electrons_eV": 4.99, "least_unscreened_plasma_energy_over_polarisations_eV": 4.49, "polarisation_of_plasmon_and_onset": "across c", "lowest_plasmon_eV": 10.77, "interband_onset_eV": null, "reflectance_percent": {"450 nm": 58, "550 nm": 56, "633 nm": 60, "650 nm": 60}, "permittivity_at_633_nm": {"ε1": 0.37, "ε2": 30}, "dip_in_reflectance": {"wavelength_nm": 500, "reflectance_percent": 54}, "interband_ε2": {"0.5 eV": 88, "0.75 eV": 55, "1 eV": 41, "1.25 eV": 32, "1.5 eV": 31, "2 eV": 29, "3 eV": 31, "5 eV": 12}, "colour_CIELAB": {"L*": 80, "a*": 4, "b*": -1, "C*": 4}, "sunlight_absorbed_by_an_opaque_piece_percent": 36, "daylight_through_a_10_nm_film_percent": 16, "width_of_hyperbolic_range_eV": 0.0, "absorption_of_a_small_sphere_in_water_um2_per_um3": {"400 to 700 nm": 8.9, "700 to 1350 nm": 4.1}, "mean_interband_ε2_from_800_to_2500_nm": 45}, "ground_state": {"method": "r²SCAN", "program": "dft", "energy_above_hull_meV_per_atom": 64, "magnetic_order": "ferromagnetic"}, "notes_on_the_results": {"notes": ["The free electrons' plasma energy is 4.99 eV (5.2 across c and 4.5 along c). The plasmon is given for light polarised across c, where the crystal conducts best. That polarisation's ε₁ first rises through zero at 1.55 eV, but with an ε₂ of 30 that is too damped to count as a plasmon. The lowest zero that is sharp, or has little loss, is the plasmon at 10.77 eV.", "Up to 8 eV, the mean ε₂ of the transitions between bands has a local peak of 31 at 2.9 eV. For light polarised across c, the ε₂ of the transitions between bands is already over 1 at 0.3 eV, the lowest energy that is looked at, so no onset is given. A clear window, in which it stays under 1 just above the plasmon, is looked for only where the plasmon lies under 5 eV.", "At 633 nm, by axis, ε is 1.5 + 30i across c and −1.9 + 30i along c.", "The absorption of a small sphere of it in water has no strong, clear peak between 0.5 and 5 eV, but rises to 38 μm² per μm³ by 5 eV. The sphere's plasmon needs ε₁ near −3.5 and a small ε₂.", "From 1.69 eV to 2.19 eV, ε₁ is negative for one polarisation and positive for another, and that is the widest of several such stretches. But to count as hyperbolic it has to be larger in size than ε₂ in both, and no such range is 0.05 eV wide. Within that stretch it comes nearest at 1.94 eV, where ε is 1.9 + 30i across c and −1.9 + 30i along c."]}, "run_times": {"this_property": ["r²SCAN single point with independent-particle optics (6 atoms, 1,024 k-points, 105 bands, k·p interpolation between the k-points, spin-polarised): 1.9 min on 4 vCPUs (AMD EPYC)."]}}